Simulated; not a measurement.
{"formula": "Ba5PdSe4", "space_group": "I4/mmm", "property": "electric field gradients and quadrupole couplings", "method": {"name": "r²SCAN+rVV10", "program": "dft", "known_error": "In our tests on 74 crystals, 83 quadrupole couplings of various elements lay typically 10% from the measured ones, and within 25% four times in five, though small ones can be far off."}, "notes": ["The gradients are for atoms at rest. Vzz is the tensor's principal value of largest size. A coupling is the size of eQVzz/h, for the isotope's tabulated quadrupole moment Q (Stone, IAEA, INDC(NDS)-0833, 2021). A site's number counts its element's sites in the structure's order."], "caution": "The crystal's structure or ground state is in some doubt; see the notes after the results.", "values": {"sites": {"Ba1": {"Vzz_1e21_V_per_m2": -9.1, "asymmetry": 0.0, "Vzz_axis": "along c (towards a neighbouring Se)", "isotope": "137Ba", "quadrupole_coupling_size_MHz": 51.9, "highest_NQR_line_MHz": 26.0}, "Ba2": {"Vzz_1e21_V_per_m2": 0.56, "asymmetry": 0.0, "Vzz_axis": "along c (towards a neighbouring Se)", "isotope": "137Ba", "quadrupole_coupling_size_MHz": 3.18, "highest_NQR_line_MHz": 1.59}, "Ba3": {"Vzz_1e21_V_per_m2": 4.46, "asymmetry": 0.0, "Vzz_axis": "along c (along its bonds to Pd and Se)", "isotope": "137Ba", "quadrupole_coupling_size_MHz": 25.5, "highest_NQR_line_MHz": 12.7}, "Pd": {"Vzz_1e21_V_per_m2": null}, "Se1": {"Vzz_1e21_V_per_m2": 0.026, "asymmetry": 0.0}, "Se2": {"Vzz_1e21_V_per_m2": 0.86, "asymmetry": 0.0}}}, "structure": {"cell": {"a": 4.653, "c": 32.87}, "sites": [["Ba", "2a", 0, 0, 0], ["Ba", "4e", 0, 0, 0.1998], ["Ba", "4e", 0, 0, 0.4013], ["Pd", "2b", 0, 0, 0.5], ["Se", "4e", 0, 0, 0.0997], ["Se", "4e", 0, 0, 0.3006]], "relaxed_in": "r²SCAN+rVV10", "starting_structure": "a calculated one from the Alexandria database"}, "ground_state": {"method": "r²SCAN+rVV10", "program": "dft", "energy_above_hull_meV_per_atom": 43, "magnetic_order": "none"}, "notes_on_the_results": {"notes": ["In 10²¹ V/m², Vzz comes out as +0.53 (asymmetry 0.00) at Pd. That isn't given as a value, since it's what is left of large parts that cancel, on which our codes have disagreed.", "The remaining notes are on the crystal's structure and ground state.", "At its size, the gap in r²SCAN+rVV10 is typically 20 to 40% too narrow, by our tests, and can be under half the real one."]}, "run_times": {"this_property": ["r²SCAN+rVV10 single point with electric field gradients (10 atoms, 128 k-points): 27 s on 4 vCPUs (AMD EPYC)."]}}